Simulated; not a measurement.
{"formula": "ScCu6Al", "space_group": "Pm-3", "property": "optical response and colour of a metal", "method": {"name": "r²SCAN", "program": "dft", "known_error": "In our tests on 21 metals, its reflectance near 633 nm missed the measured one by 4 percentage points in the median, but by 19 to 28 in copper, TiN and AuAl₂, and in an earlier test by 38 in VN."}, "notes": ["The spectrum is that of independent particles, without local fields or spin–orbit coupling. The free electrons' damping isn't calculated, but taken as 0.1 eV. The transitions between bands are smeared by 0.1 eV, and their lifetimes, which would smooth peaks and dips, are left out.", "A reflectance is a flat surface's at normal incidence, and the colour is that of its mirror reflection in daylight. They and ε are means over polarisations. The film is free-standing and has that mean ε, and the sunlight is AM1.5G. The sphere is far smaller than the wavelength, and a value for a range is a mean over photon energy.", "r²SCAN puts the filled d bands of Cu too high, so any transitions from them begin too low, in a true metal by some tenths of an eV.", "The lowest plasmon is taken as the first energy at which ε₁ rises through zero with an ε₂ under 2, or under 5 if that zero is sharp. The strongest peak of energy loss can lie far higher. Over 8 eV ε₁ often grazes zero, so the plasmon can be many eV wide, and another zero could have counted. Its energy hasn't been tested against measurement."], "values": {"unscreened_plasma_energy_of_free_electrons_eV": 4.2, "lowest_plasmon_eV": 13.44, "interband_onset_eV": null, "reflectance_percent": {"450 nm": 53, "550 nm": 58, "633 nm": 57, "650 nm": 57}, "permittivity_at_633_nm": {"ε1": 1.5, "ε2": 27}, "interband_ε2": {"0.5 eV": 17, "0.75 eV": 12, "1 eV": 20, "1.25 eV": 32, "1.5 eV": 34, "2 eV": 27, "3 eV": 16, "5 eV": 8.1}, "colour_CIELAB": {"L*": 81, "a*": -1, "b*": 4, "C*": 4}, "sunlight_absorbed_by_an_opaque_piece_percent": 43, "daylight_through_a_10_nm_film_percent": 18, "absorption_of_a_small_sphere_in_water_um2_per_um3": {"400 to 700 nm": 13, "700 to 1350 nm": 3.4}, "mean_interband_ε2_from_800_to_2500_nm": 23}, "structure": {"cell": {"a": 4.71}, "sites": [["Sc", "1a", 0, 0, 0], ["Cu", "6f", 0.2548, 0, 0.5], ["Al", "1b", 0.5, 0.5, 0.5]], "relaxed_in": "r²SCAN", "starting_structure": "a calculated one from the Alexandria database"}, "ground_state": {"method": "r²SCAN", "program": "dft", "energy_above_hull_meV_per_atom": 106, "magnetic_order": "none"}, "notes_on_the_results": {"notes": ["The mean ε₁ first rises through zero at 0.75 eV, but with an ε₂ of 16 that is too damped to count as a plasmon. The lowest zero that is sharp, or has little loss, is the plasmon at 13.44 eV.", "Up to 8 eV, the mean ε₂ of the transitions between bands has a local peak of 35 at 1.6 eV. It is already over 1 at 0.3 eV, the lowest energy that is looked at, so no onset is given. A clear window, in which it stays under 1 just above the plasmon, is looked for only where the plasmon lies under 5 eV.", "The absorption of a small sphere of it in water has no strong, clear peak between 0.5 and 5 eV, but rises to 65 μm² per μm³ by 5 eV. The sphere's plasmon needs ε₁ near −3.5 and a small ε₂."]}, "run_times": {"this_property": ["r²SCAN single point with independent-particle optics (8 atoms, 9×9×9 k-mesh, 104 bands, k·p interpolation between the k-points): 58 s on 4 vCPUs (Intel Xeon)."]}}